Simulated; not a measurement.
{"formula": "Zr3Rh2Ga4", "space_group": "P-6", "property": "relaxed structure and formation energy", "method": {"name": "r²SCAN", "program": "dft", "known_error": "On alloys and other crystals with few anions or none in our tests, it missed measured formation enthalpies by 0.05 eV per atom and volumes by 1.5% on average. Its competing phases and elements may have used any of our builds. Put on one zero, their energies agreed within 0.13 meV per atom in nine of ten, but about one magnetic run in fifty ended in another state."}, "notes": ["A learned potential took the relaxation's first steps, and DFT finished it. No distortion of lower symmetry was looked for, except any that an order of spins or orbitals brings, so the crystal may be unstable against one.", "The hull is built from a list of measured and predicted phases of these elements, in the same method. Most of those were relaxed by a learned potential and then loosely by DFT, which in a few left the potential's cell as it was.", "In our tests the cohesive energies of 22 transition metals missed by 0.4 eV per atom on average, and a compound carries its elements' errors in proportion.", "The states at the Fermi level are averaged over about 0.1 eV.", "A label such as Rh1 counts that element's sites, in the structure's order.", "The formation energy is relative to ω-Zr (lower in r²SCAN than its usual form), fcc Rh and α-Ga.", "Our list of phases has no other structure of this formula, so none was compared."], "values": {"formation_energy_eV_per_atom": -0.826, "energy_above_hull_meV_per_atom": 0, "cohesive_energy_eV_per_atom": 5.19, "band_gap_eV": 0.0, "states_at_fermi_level_per_eV_per_atom": 0.41, "unenhanced_sommerfeld_coefficient_mJ_per_K2_per_mol_of_atoms": 0.98, "density_g_per_cm3": 8.14, "volume_Å3_per_atom": 17.2, "magnetic_order": "none", "dimensions_of_bonding": 3, "is_polar": false, "nearest_neighbours_Å": {"Rh–Ga": 2.57, "Ga–Ga": 2.62, "Zr–Rh": 2.78}, "neighbours": {"Zr": "3 Rh (1 at 2.78 and 2 at 2.79 Å), 8 Ga at 2.86 to 3.14 Å and 4 Zr (2 at 3.50 and 2 at 3.66 Å)", "Rh1": "6 Ga at 2.58 Å and 3 Zr at 2.78 Å", "Rh2": "3 Ga at 2.57 Å and 6 Zr at 2.79 Å", "Ga1": "3 Ga at 2.62 Å and 6 Zr at 2.86 Å", "Ga2": "3 Rh (1 at 2.57 and 2 at 2.58 Å), 3 Ga (1 at 2.62 and 2 at 2.97 Å) and 6 Zr (2 at 3.02, 2 at 3.05 and 2 at 3.14 Å)"}, "shortest_distances_of_other_pairs_Å": {"Rh–Rh": 3.84}, "lowest_mixture_of_other_formulas": [{"formula": "ZrRhGa", "space_group": "P-62m", "share_of_atoms": 0.5, "formation_energy_eV_per_atom": -0.9, "structure_is_from": "the Materials Project"}, {"formula": "Zr3RhGa5", "space_group": "P-62m", "share_of_atoms": 0.5, "formation_energy_eV_per_atom": -0.744, "structure_is_by_analogy": true}], "energy_above_that_mixture_meV_per_atom": -4}, "structure": {"cell": {"a": 6.818, "c": 3.844}, "sites": [["Zr", "3j", 0.008, 0.4114, 0], ["Rh", "1a", 0, 0, 0], ["Rh", "1d", "1/3", "2/3", 0.5], ["Ga", "1f", "2/3", "1/3", 0.5], ["Ga", "3k", 0.0054, 0.7515, 0.5]], "relaxed_in": "r²SCAN", "before_relaxation": {"source": "a guess, made by putting other elements into another crystal's structure, and relaxing or resizing it with learned potentials", "space_group": "P-6", "cell": {"a": 6.865, "c": 3.798}, "sites": [["Zr", "3j", 0.0078, 0.4117, 0], ["Rh", "1a", 0, 0, 0], ["Rh", "1d", "1/3", "2/3", 0.5], ["Ga", "1f", "2/3", "1/3", 0.5], ["Ga", "3k", 0.0045, 0.752, 0.5]]}}, "notes_on_the_results": {"notes": ["The relaxed crystal is itself among the listed phases, one built by analogy with a form of Tm₃Rh₂Ga₄.", "No lower state came from starting with parallel or opposed spins."]}, "run_times": {"relaxation_and_ground_state": ["The learned potential PET-MAD, first guess at the structure, which DFT may not use (9 atoms): 12 s on 4 vCPUs (AMD EPYC).", "r²SCAN single point, 9 runs (9 atoms): from 9 s (225 k-points, light settings) to 22 s (832 k-points) on 4 vCPUs (AMD EPYC), summing to 2.1 min.", "r²SCAN single point, 5 runs (spin-polarised, light settings): from 12 s (9 atoms, 225 k-points) to 38 s (18 atoms, 180 k-points) on 16 vCPUs (AMD EPYC), summing to 1.9 min.", "r²SCAN relaxation, 2 runs (9 atoms, 5 steps): 14 s (360 k-points) and 17 s (832 k-points) on 16 vCPUs (AMD EPYC).", "r²SCAN single point with band energies (9 atoms, 360 k-points, bands at 186 k-points): 13 s on 16 vCPUs (AMD EPYC).", "Together these used 51 vCPU-minutes."]}}